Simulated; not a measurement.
{"formula": "Sr2ScGaO5", "space_group": "Ima2", "property": "point defect", "of": {"defect": "Si on Ga's site"}, "method": {"name": "r²SCAN supercell at one k-point, searched from several starting structures in PBEsol, corrected for its size, and set against HSE06's band edges", "program": "VASP 6.6.1, with our DFT code for the band edges and the permittivity, and pydefect 0.10.1 for the correction"}, "notes": ["Charges from +1 to −1 were calculated, in a supercell of 90 atoms whose images lie 11.8 Å apart. There, at one mean-value k-point, away from Γ, VASP relaxed twelve defect structures with PBEsol, and then, with r²SCAN, the best at each charge that the defect held. A relaxation stops, often at its first step in the second functional, once it is predicted to gain under 4 meV more in the first or 8 meV in the second, and that gain is counted. One that runs out of steps may have up to 50 meV left. The size correction (after Kumagai and Oba) uses a static permittivity of 12 to 21 by axis.", "The remaining notes are on the crystal's structure and ground state.", "The gap in r²SCAN is typically 20 to 30% too narrow, by our tests."], "caution": "Some of these results are doubtful; see the notes after them.", "values": {"host_band_gap_eV": 4.5, "stable_charges": null, "transition_levels": [{"charges": "+1/0", "above_valence_band_eV": null, "below_conduction_band_eV": null}], "formation_energy_with_fermi_level_at_valence_band_top_eV": {"+1": -2.1, "0": null}, "formation_energy_with_fermi_level_in_mid_gap_eV": 0.15, "growth_for_these_energies": {"favours_the_defect": "most", "chemical_potentials_from_elements_at_0_K_eV": {"Si": -3.18, "Ga": 0.0}, "in_equilibrium_with": ["elemental Ga", "solid SrSc₂O₄ from the Materials Project", "solid Sr₂SiO₄ from the Materials Project"]}, "unpaired_electrons": {"+1": 0, "0": 1}}, "structure": {"cell": {"a": 15.112, "b": 5.925, "c": 5.697}, "sites": [["Sr", "8c", 0.1116, 0.0205, 0], ["Sc", "4a", 0, 0, 0.4937], ["Ga", "4b", 0.25, 0.5722, 0.0238], ["O", "4b", 0.25, 0.6592, 0.3447], ["O", "8c", 0.012, 0.7465, 0.2459], ["O", "8c", 0.1441, 0.0663, 0.4721]], "relaxed_in": "r²SCAN", "starting_structure": "a calculated one from the Materials Project"}, "ground_state": {"method": "r²SCAN", "program": "our DFT code", "energy_above_hull_meV_per_atom": 0, "magnetic_order": "none"}, "notes_on_the_results": {"notes": ["Aligned by the mean electrostatic potential, HSE06's valence-band top lies 0.76 eV below r²SCAN's, and its conduction-band bottom 0.33 eV above r²SCAN's, whose gap is 3.41 eV with the supercell's settings. Unless it is said below, a deep level stays put while those edges move, so its depth changes by that edge's shift.", "At a charge of +1, it has 4 O at 1.62 to 1.68 Å, where Ga had 4 O at 1.82 to 1.90 Å. At a charge of −1, it has 4 O at 1.63 to 1.67 Å, where Ga had 4 O at 1.82 to 1.90 Å, and one Ga atom has moved 1.1 Å off its site.", "The following capture's numbers are only for information, and aren't settled, since the energy of one of its two charges isn't. At a charge of 0 the defect can capture a hole from the valence-band top, which frees 4.06 eV. The atoms then move, by 5.2 amu^½ Å in mass-weighted distance, and give 2.05 eV to phonons, so the emission peaks at 2.00 eV. Of that relaxation, 0.34 eV is the correction for the cell's size, mostly for the ions' polarisation beyond it. The motion and its forces are only those within the cell. By the forces that set off that motion, the phonons' mean energy is 50 meV, and so the Huang–Rhys factor is 41. That makes the band 0.75 eV wide at half its height in the cold, and 0.87 eV at 300 K. The two states' parabolas cross 0.49 eV up, which is the classical barrier to capture without light. Any error in HSE06's gap passes into these energies. This capture is at the level (+1/0), 4.06 eV above the valence-band top and 0.45 eV below the conduction-band bottom. That isn't among the levels above, since the state at a charge of 0 misses being stable by 0.22 eV where it comes nearest. In that state the electron traps itself. 40% of its orbital is on one Ga, with 41% in all on three O nearby. The Ga's 4 bonds to O, of 1.81 to 1.97 Å, lengthen by between 0.07 and 0.59 Å. The Ga moves 0.19 Å relative to those neighbours.", "The charge 0 misses being stable by 0.22 eV. But its electron is taken to move with the conduction-band bottom from r²SCAN to HSE06, which adds 0.33 eV, while those at −1 aren't, in much the same structure. So it may be stable, and its energy and levels aren't settled. Whether a charge more negative than 0 is stable isn't known, since that turns on an energy that this method can't give.", "These numbers aren't settled, and are only for information. The charges that came out stable are +1 and −1. With the Fermi level at the valence-band top, the formation energy came out at 1.95 eV at a charge of 0 and 5.57 eV at −1. A localised carrier's energy is from an orbital of the distorted cell without it, and moves with its band edge from r²SCAN to HSE06. Counted from the valence-band top, the runs put the level (+1/−1) at 3.83 eV.", "O₂ is taken as no richer than at 1000 K and 1 bar, and all else is at 0 K. With the Fermi level less than 2.10 eV above the valence-band top its energy is below zero, so it would form until it had pushed the Fermi level back.", "Only the nearest neighbours are listed, so longer bonds may be left out. HSE06 often makes so wide a gap too narrow, by a few tenths of an eV or, in the widest, by over 2 eV, so levels may lie further from one edge or both than is given, and one just inside the true gap may be missed. The edges' error also passes into the formation energies of charged states, and of those with a shallow or localised carrier."], "on_the_method": {"known_error": "Twenty donors' levels were 0.15 eV from measured ones on average, but the seven deeper than 0.1 eV were 0.4 off and the worst 1.4; formation energies were 0.5 eV off for Schottky and Frenkel pairs, nearly all in halides, and a like calculation of neutral oxygen vacancies was 0.8 eV off."}}, "run_times": {"this_property": ["Our DFT code, r²SCAN single point (18 atoms, 32 k-points): 11 s on 4 vCPUs (AMD EPYC).", "Our DFT code, HSE06 single point (18 atoms, 32 k-points): 54 s on 16 vCPUs (AMD EPYC).", "Our DFT code, r²SCAN single point with band energies (18 atoms, 75 k-points, bands at 4 k-points): 16 s on 4 vCPUs (AMD EPYC).", "Our DFT code, r²SCAN DFPT Γ-point phonons, permittivity and Born charges with their ground state (18 atoms, 32 k-points, further k-points of its own for the field's response): 6.7 min on 4 vCPUs (AMD EPYC 7R43).", "pydefect, finite-size charge corrections, 14 runs: 2 to 3 s each on 4 vCPUs (AMD EPYC), summing to 33 s.", "Its runs, timed or not, include those on the perfect crystal, and any on an element, but not those behind its hull of competing phases."]}}